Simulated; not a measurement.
{"formula": "YPtSb", "space_group": "F-43m", "property": "an insulator's quasiparticle gap, as photoemission measures it", "method": {"name": "a repeat of G₀W₀, starting from the crystal as relaxed in r²SCAN", "program": "VASP 6.6.1", "settings": {"start": "r²SCAN"}, "as_run": ["G₀W₀ was repeated only on a coarser k-mesh and with the smaller bases, with no estimate of the repeat's own error. The corrections for finer meshes and for the largest basis are our DFT code's in both results, and are unchecked."], "by_quantity": ["band gap, least direct gap: G₀W₀ from r²SCAN"], "the_first_calculation_in_general": "One step of many-body perturbation theory corrects a starting functional's band edges for screened exchange and correlation. Excitons, phonons and spin–orbit coupling, which usually lower absorption edges, are left out. Started from r²SCAN it averaged 0.1 eV above 24 simple solids' measured gaps, and started from HSE06 0.3, scattering by 0.2. From r²SCAN, shallow filled d levels left gaps too narrow, by 1.4 eV in CuCl and 0.5 in ZnO, probably partly because our basis is incomplete. Our DFT code calculates the quasiparticle levels. Our own scripts extrapolate them in plane waves and k-points, interpolate the corrections onto the crystal's denser bands, and for heavy atoms may estimate spin–orbit coupling from its effect in r²SCAN."}, "notes": ["VASP repeated G₀W₀ from r²SCAN on the ground state's structure, with its own PAW files, on 64 k-points. VASP also repeated the runs that extrapolate the basis, up to a cutoff of 260 eV in the screening, on a coarse mesh. The corrections for finer meshes and higher cutoffs are our DFT code's."], "caution": "Some of these results are doubtful; see the notes after them.", "structure": {"cell": {"a": 6.585}, "sites": [["Y", "4a", 0, 0, 0], ["Pt", "4c", 0.25, 0.25, 0.25], ["Sb", "4b", 0.5, 0.5, 0.5]], "relaxed_in": "r²SCAN", "starting_structure": "a measured one from the Crystallography Open Database"}, "values": {"band_gap_by_G₀W₀_from_r²SCAN_in_eV": 0.68, "least_direct_gap_by_G₀W₀_from_r²SCAN_in_eV": 0.68, "excess_of_the_least_direct_gap_over_the_band_gap_by_G₀W₀_from_r²SCAN_in_eV": 0}, "notes_on_the_results": {"notes": ["Band gap by G₀W₀: 0.68 eV with VASP's runs in place of those of our DFT code, against 0.61 from our DFT code alone.", "G₀W₀ was repeated only on a coarser k-mesh and with the smaller bases, with no estimate of the repeat's own error. The corrections for finer meshes and for the largest basis are our DFT code's in both results, and are unchecked."]}, "run_times": {"this_calculation": ["VASP, G₀W₀@r²SCAN quasiparticle energies with their ground state, 4 runs (3 atoms): from 78 s (2×2×2 k-mesh, 192 bands, 100 eV screening cutoff) to 2.7 min (4×4×4 k-mesh, 192 bands, 100 eV screening cutoff) on 16 vCPUs, summing to 7.7 min."]}}